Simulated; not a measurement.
{"formula": "Cs2SrCaBi2", "space_group": "P-4m2", "property": "effective masses", "method": {"name": "r²SCAN+rVV10 without spin–orbit coupling or phonons, as the bare bands' conductivity masses, averaged over each edge's carriers at 300 K", "program": "The DFT code and BoltzTraP2 26.3.1"}, "notes": ["A carrier's mass is the harmonic mean over directions.", "The distance to the next band is the least at one k-point, among the states within 0.1 eV of the edge.", "Spin–orbit coupling on its heavy atoms can change the masses markedly.", "Spin–orbit coupling splits a degenerate valence top, and can make the holes' density-of-states mass lighter.", "Coordinates of k are in the reciprocal axes of the conventional cell.", "The remaining notes are on the crystal's structure and ground state.", "Without spin–orbit coupling, the gap in r²SCAN+rVV10 of a compound of Pb, Bi or Po can be far wider than the real one, as it is in PbTe and Bi₂Te₃.", "With spin–orbit coupling a gap in r²SCAN+rVV10 is usually too narrow, so it needn't be nearer the real one than the gap without."], "caution": "Some of these results are doubtful; see the notes after them.", "structure": {"cell": {"a": 5.61, "c": 8.922}, "sites": [["Cs", "2g", 0, 0.5, 0.3667], ["Sr", "1a", 0, 0, 0], ["Ca", "1b", 0.5, 0.5, 0], ["Bi", "2g", 0, 0.5, 0.8041]], "relaxed_in": "r²SCAN+rVV10", "starting_structure": "a calculated one from the Open Quantum Materials Database"}, "values": {"electron_mass_mₑ": 0.2, "electron_masses_by_direction_mₑ": {"in the ab plane": 0.19, "along c": 0.22}, "electron_density_of_states_mass_mₑ": 0.19, "effective_density_of_conduction_states_at_300_K_per_cm3": 2.1e+18, "conduction_bottom_at": "Γ", "distance_to_the_next_conduction_band_eV": 0.52, "hole_mass_mₑ": 5.5, "hole_masses_by_direction_mₑ": {"in the ab plane": 6.2, "along c": 4.5}, "hole_density_of_states_mass_mₑ": 15, "effective_density_of_valence_states_at_300_K_per_cm3": 1.5e+21, "valence_top_at": "M", "distance_to_the_next_valence_band_eV": 0.0}, "ground_state": {"method": "r²SCAN+rVV10", "program": "dft", "energy_above_hull_meV_per_atom": 8, "magnetic_order": "none"}, "notes_on_the_results": {"notes": ["Two bands meet at the valence top, to within 5 meV.", "HSE06 puts the valence top near k = (0.2, 0.2, 0), so the holes' masses may differ from these."], "on_the_method": {"known_error": "We have no test on bands as narrow as its holes', whose masses depend strongly on the functional, and whose real carriers often hop as small polarons."}}, "run_times": {"this_property": ["r²SCAN+rVV10 single point with band energies, 2 runs (6 atoms, 36 k-points): 18 s (bands at 30 k-points) and 25 s (bands at 77 k-points) on 4 vCPUs (Intel Xeon).", "r²SCAN+rVV10 single point with band energies, 4 runs (6 atoms, 36 k-points): from 11 s (bands at 158 k-points) to 28 s (bands at 320 k-points) on 16 vCPUs (Intel Xeon), summing to 77 s.", "BoltzTraP2, band interpolation and Boltzmann transport (6 atoms, 6 bands, 483 irreducible k-points): 12 s on 4 vCPUs (AMD EPYC).", "Together these used 24 vCPU-minutes."]}}